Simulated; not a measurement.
{"formula": "Sr2Pd6InSb", "space_group": "C2/m", "property": "Mössbauer parameters", "of": {"nucleus": "121Sb"}, "method": {"name": "r²SCAN", "program": "dft", "known_error": "In our tests its isomer shifts missed 16 measured ones by 0.5 mm/s on average, and its quadrupole couplings missed 83 measured ones of various elements, three of them Sb's, by 10% in the median."}, "notes": ["The parameters are for atoms at rest. Velocities are for the γ ray of 37.13 keV. The coupling is eQVzz, for the ground level's tabulated quadrupole moment Q of −543 mb (Stone, IAEA, INDC(NDS)-0833, 2021).", "The isomer shift is against InSb, from the density at the nucleus by a straight line that is fitted to the measured shifts of 16 sites. In our tests that line put InSb itself at +0.47 mm/s, and not at zero. How well it ranks similar crystals hasn't been tested.", "Spin–orbit coupling is left out, which can move the gradients at and beside In and Sb. In our tests it moved some heavy elements' by next to nothing, and Bi's in Bi₂Se₃ by over half."], "values": {"sites": {"Sb": {"isomer_shift_mm_per_s": 1.95, "quadrupole_coupling_mm_per_s": 4.02, "Vzz_1e21_V_per_m2": -9.16, "asymmetry": 0.64, "Vzz_axis": "at 36° to its shortest bond (to Pd)"}}}, "structure": {"cell": {"a": 12.593, "b": 5.603, "c": 9.08, "beta": 134.86}, "sites": [["Sr", "4i", 0.4657, 0, 0.2145], ["Pd", "4i", 0.1558, 0, 0.404], ["Pd", "8j", 0.2453, 0.2539, 0.7366], ["In", "2a", 0, 0, 0], ["Sb", "2c", 0, 0, 0.5]], "relaxed_in": "r²SCAN", "starting_structure": "a calculated one from the Alexandria database"}, "ground_state": {"method": "r²SCAN", "program": "dft", "energy_above_hull_meV_per_atom": 104, "magnetic_order": "none"}, "notes_on_the_results": {"notes": ["By Löwdin's projections, Sb's valence shell holds 1.47 s and 3.49 p electrons, of which the p orbital along the axis of Vzz holds 1.18 electrons, and the two across it 1.15 each on average. These counts move charge from anions to cations, so they compare only between sites with like neighbours, and to about 0.03 electron. In our tests an imbalance of under 0.2 electron followed the gradient poorly. In a few test crystals an s electron was worth about −19 mm/s of shift, and a p electron +1."]}, "run_times": {"this_property": ["r²SCAN single point with electric field gradients, 2 runs (10 atoms): 37 s (864 k-points) and 70 s (2,025 k-points) on 16 vCPUs (Intel Xeon).", "r²SCAN single point (10 atoms, 384 k-points): 21 s on 16 vCPUs (Intel Xeon).", "Together these used 34 vCPU-minutes."]}}